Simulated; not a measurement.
{"formula": "Ni9Sn2Sb", "space_group": "P4/mmm", "property": "Mössbauer parameters", "of": {"nucleus": "121Sb"}, "method": {"name": "r²SCAN", "program": "dft", "known_error": "In our tests its isomer shifts missed 16 measured ones by 0.5 mm/s on average, and its quadrupole couplings missed 83 measured ones of various elements, three of them Sb's, by 10% in the median."}, "notes": ["The parameters are for atoms at rest. Velocities are for the γ ray of 37.13 keV. The coupling is eQVzz, for the ground level's tabulated quadrupole moment Q of −543 mb (Stone, IAEA, INDC(NDS)-0833, 2021).", "The isomer shift is against InSb, from the density at the nucleus by a straight line that is fitted to the measured shifts of 16 sites. In our tests that line put InSb itself at +0.47 mm/s, and not at zero. How well it ranks similar crystals hasn't been tested.", "Spin–orbit coupling is left out, which can move the gradients at and beside Sn and Sb. In our tests it moved some heavy elements' by next to nothing, and Bi's in Bi₂Se₃ by over half."], "caution": "Some of these results are doubtful; see the notes after them.", "structure": {"cell": {"a": 3.688, "c": 11.066}, "sites": [["Ni", "1a", 0, 0, 0], ["Ni", "2e", 0, 0.5, 0.5], ["Ni", "2g", 0, 0, 0.3319], ["Ni", "4i", 0, 0.5, 0.1653], ["Sn", "2h", 0.5, 0.5, 0.3342], ["Sb", "1c", 0.5, 0.5, 0]], "relaxed_in": "r²SCAN", "starting_structure": "a calculated one from the Alexandria database"}, "values": {"sites": {"Sb": {"isomer_shift_mm_per_s": 2.92, "quadrupole_coupling_mm_per_s": -0.17, "Vzz_1e21_V_per_m2": 0.4, "asymmetry": 0, "Vzz_axis": "along c"}}}, "ground_state": {"method": "r²SCAN", "program": "dft", "energy_above_hull_meV_per_atom": 7, "magnetic_order": "none"}, "notes_on_the_results": {"notes": ["At Sb, a coarser mesh of k-points changes the quadrupole coupling by 0.01 mm/s.", "By Löwdin's projections, Sb's valence shell holds 1.61 s and 3.57 p electrons, of which the p orbital along the axis of Vzz holds 1.18 electrons, and the two across it 1.19 each on average. These counts move charge from anions to cations, so they compare only between sites with like neighbours, and to about 0.03 electron. In our tests an imbalance of under 0.2 electron followed the gradient poorly. In a few test crystals an s electron was worth about −19 mm/s of shift, and a p electron +1."]}, "run_times": {"this_property": ["r²SCAN single point with electric field gradients (12 atoms, 1,152 k-points): 22 s on 16 vCPUs (AMD EPYC).", "r²SCAN single point with electric field gradients (12 atoms, 588 k-points): 46 s on 4 vCPUs (AMD EPYC).", "r²SCAN single point (12 atoms, 588 k-points): 1.8 min on 4 vCPUs (Intel Xeon).", "Together these used 16 vCPU-minutes."]}}